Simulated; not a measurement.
{"formula": "Zr3SiN", "space_group": "Cmcm", "property": "plasma frequency and Fermi velocity", "method": {"name": "r²SCAN", "program": "The DFT code and BoltzTraP2 26.3.1", "known_error": "In our tests on 28 metals, its plasma frequencies missed the measured ones by 13% in the median and were mostly too high, most of all in the magnets Fe and FeSn, at 1.7 and 2.6 times the measured."}, "notes": ["BoltzTraP2 interpolated the bands from 551 irreducible k-points. The sums over the Fermi surface are at 300 K, without spin–orbit coupling. The plasma frequency is Drude's, unscreened. All electrons are taken to have one mean free path λ, which isn't calculated. Correlations that make electrons heavier are left out."], "values": {"plasma_frequency_eV": 3.24, "rms_fermi_velocity_1e5_m_per_s": 3.95, "resistivity_times_mean_free_path_1e-16_ohm_m2": 19.7, "lowest_plasma_frequency_eV": 2.18, "highest_plasma_frequency_eV": 4.37, "resistivity_times_mean_free_path_along_best_axis_1e-16_ohm_m2": 11.5, "resistivity_times_mean_free_path_along_worst_axis_1e-16_ohm_m2": 36.7}, "structure": {"cell": {"a": 3.473, "b": 11.118, "c": 8.604}, "sites": [["Zr", "4c", 0, 0.0594, 0.25], ["Zr", "8f", 0, 0.3689, 0.0528], ["Si", "4c", 0, 0.7465, 0.25], ["N", "4a", 0, 0, 0]], "relaxed_in": "r²SCAN", "starting_structure": "a calculated one, made by putting other elements into a structure from the Materials Project or the Crystallography Open Database and relaxing it with the learned potential PET-OMat"}, "ground_state": {"method": "r²SCAN", "program": "dft", "energy_above_hull_meV_per_atom": 0, "magnetic_order": "none"}, "notes_on_the_results": {"notes": ["The plasma frequency is 4.37 eV along a, 2.77 along c and 2.18 along b, with a root mean square of 3.24.", "The resistivity times λ is 11.5 × 10⁻¹⁶ Ω m² along a, 26.2 along c and 36.7 along b, with a harmonic mean of 19.7."]}, "run_times": {"this_property": ["r²SCAN single point with band energies, 5 runs (10 atoms, 288 k-points): from 6 s (bands at 88 k-points) to 13 s (bands at 320 k-points) on 16 vCPUs, summing to 50 s.", "BoltzTraP2, band interpolation and Boltzmann transport, 3 runs (10 atoms, 7 bands): from 3 s (88 irreducible k-points) to 4 s (551 irreducible k-points) on 4 vCPUs (AMD EPYC), summing to 10 s.", "Together these used 14 vCPU-minutes."]}}